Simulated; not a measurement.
{"formula": "TbNi4B", "space_group": "P6/mmm", "property": "electron–phonon coupling and superconductivity", "method": {"name": "Harmonic phonons and their coupling to the electrons by linear response in r²SCAN, without spin–orbit coupling, and then the isotropic Eliashberg equations, with an assumed μ* of 0.13, the conventional value (arXiv:cond-mat/9604124), which we take at the phonons' root mean square energy", "program": "our DFT code", "known_error": "In our tests on 39 superconductors it gave 0.3 to 5.5 times the measured transition temperature, and typically 1.3 times, on 20 its λ was typically 1.5 times the value inferred from experiment, and a few metals that hardly superconduct, or don't, got transitions of up to 12 K, but no crystal in those tests has 4f moments."}, "notes": ["The mesh of phonons stands for a supercell 14 Å wide. The electrons' smearing of 0.4 eV, with which the phonons were calculated, can hide a weak charge-density wave. For the sums over the Fermi surface, the phonons and their coupling were interpolated onto a much denser mesh.", "The 4f moments of Tb, which would break the pairs and could remove any transition, are left out.", "A transition temperature of zero means that none was found down to 0.1 K.", "The remaining notes are on the crystal's structure and ground state.", "Tb is calculated as trivalent, with its 4f electrons held in the core, so their moment and levels are left out. Its PAW file is pslibrary's, regenerated with an added f projector that was set by agreement with VASP."], "caution": "Some of these results are doubtful; see the notes after them.", "structure": {"cell": {"a": 4.944, "c": 6.884}, "sites": [["Tb", "1a", 0, 0, 0], ["Tb", "1b", 0, 0, 0.5], ["Ni", "2c", "1/3", "2/3", 0], ["Ni", "6i", 0.5, 0, 0.2918], ["B", "2d", "1/3", "2/3", 0.5]], "relaxed_in": "r²SCAN", "starting_structure": "a calculated one from the Materials Project"}, "values": {"electron_phonon_coupling_lambda": 0.23, "lambda_by_the_element_that_moves": {"Tb": 0.06, "Ni": 0.15, "B": 0.02}, "three_lowest_branches_share_of_lambda_percent": 16, "most_strongly_coupled_share_of_the_zone_that_gives_half_of_lambda_percent": 42, "superconducting_temperature_without_4f_moments_K": 0.0, "superconducting_temperature_at_other_mu_star_without_4f_moments_K": {"0.10": 0, "0.16": 0}, "superconducting_temperature_anisotropic_without_4f_moments_K": 0.0, "sommerfeld_coefficient_with_phonon_enhancement_mJ_per_K2_per_mol_of_formula_units": 6.2, "states_of_both_spins_at_fermi_level_per_eV_per_atom": 0.36, "plasma_energy_eV": 3.6, "root_mean_square_fermi_speed_1e6_m_per_s": 0.42, "coupling_weighted_logarithmic_mean_phonon_energy_meV": 18, "coupling_weighted_root_mean_square_phonon_energy_meV": 26, "lambda_times_mean_square_phonon_energy_meV2": 160, "phonon_energy_below_which_half_of_lambda_lies_meV": 17, "highest_phonon_energy_meV": 79}, "ground_state": {"method": "r²SCAN", "program": "our DFT code", "energy_above_hull_meV_per_atom": 0, "magnetic_order_without_4f_moments": "none"}, "notes_on_the_results": {"notes": ["With an eighth of the points on the mesh for the Fermi surface, λ comes out 2% lower. The full mesh's density of states is within 3% of the converged one. The phonons' own mesh wasn't refined. At q = (0.5, 0, 0) and q = (0.5, 0, 0.5) in the reciprocal axes of the cell that is given, where a distortion would double the primitive cell, the phonons are merely interpolated, so an instability there could be missed."]}, "run_times": {"this_property": ["Our DFT code, r²SCAN single point, 2 runs (12 atoms): 10 s (100 k-points) and 32 s (700 k-points) on 4 vCPUs (Intel Xeon).", "Our DFT code, r²SCAN relaxation (12 atoms, 384 k-points, 2 steps): 18 s on 16 vCPUs (AMD EPYC).", "Our DFT code, r²SCAN DFPT electron–phonon coupling with its ground state, Boltzmann resistivity and Eliashberg equations (12 atoms, 144 k-points, 18-point q-mesh, 3,888-point fine k- and q-mesh): 18 min on 60 vCPUs (Intel Xeon).", "Together these used 19 vCPU-hours."]}}